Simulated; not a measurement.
{"material": "VNi₃ on BeTe(001)", "family": "metallic compounds on III–V and II–VI semiconductors", "design": {"semiconductor": "BeTe", "face": "(001)", "contact": "VNi3"}, "name": "VNi₃ on BeTe(001)", "semiconductor": "BeTe", "semiconductor_face": "(001)", "contact": "VNi3", "contact_structure": "relaxed from COD 1537762", "contact_space_group": "I4/mmm", "spin": "none, so any magnetic order is left out", "terminating_element": null, "segregated_element": null, "method": "Periodic cells of alternating semiconductor and contact, each with two interfaces and its own orientation of the contact, which takes the strain. The learned potential PET-MAD chose each cell's endings and arrangement. Our DFT code then relaxed all but the semiconductor's middle in r²SCAN (PAW, 480 eV). A barrier joins r²SCAN's Fermi level to the bulk's HSE06 band edges through the electrostatic potential in that middle, with spin–orbit coupling in the valence edge. It and the interface energy are means of the cell's two interfaces. The interface energy is against the bulk semiconductor and the strained contact, whose strain energy is the learned potential's, at the chemical potentials given, which are in the middle of any range that is left free, and against the pure element for any added atoms. That with no reservoir has each cell at the potentials that favour it least, of those that the two crystals allow. A relaxation has settled once its forces are under 0.12 eV/Å and the next step promises under 0.03 eV, or once they are under 0.35 eV/Å and two steps have gained under 0.03 eV.", "check_against_measurements": {"summary": "This method failed its comparison with measurements on such contacts. Against 47 published barriers of cleanly laid contacts on III–V crystals, nearly all pure metals and two on an antimony-covered face, it was 0.30 eV off (root mean square), and 0.19 eV too low on average. The difference between two contacts on one crystal was 0.22 eV off, which is worse than the 0.17 eV of predicting none, though the difference between two semiconductors under one metal did beat that. These compounds, the ordered alloys and interface energies are unchecked. So these values are this method's, and aren't known to be a real contact's.", "properties": {}}, "notes": ["every interface is clean and at 0 K; the search lets the outer 3 to 4 Å of each crystal mix, which for a reactive metal can take up most or all of the contact, as that may be only 11 Å thick", "the search is short and can miss the lowest arrangement, and the barriers have no image lowering or band bending", "the k-mesh is shifted to leave out the zone's centre, so states at a band's very edge aren't sampled; a negative barrier means that the Fermi level lies in the band, and its size is rough", "VASP supplied the band edges' small steps from the k-mesh to the true extrema, and the spin–orbit shift", "the comparison with measurements above has no II–VI crystal; in a separate one, electron barriers on ZnS, ZnTe and CdTe were nearly 0.4 eV too low"], "caution": "Some of these results are doubtful; see the notes after them.", "electron_barrier_eV": 2.32, "hole_barrier_eV": 0.09, "hse06_band_gap_eV": 2.41, "interface_energy_J_per_m2": 1.46, "interface_energy_with_no_reservoir_J_per_m2": 1.79, "values_are": "means over the cells", "cells_without_a_result": 0, "barrier_standard_error_eV": 0.22, "barrier_standard_error_is": "from the difference between a cell's two interfaces", "chemical_potentials_against_the_elements_eV": {"Be": -0.47, "Te": -0.47, "V": -0.45, "Ni": -0.15}, "cells": [{"contact_face": "(101)", "contact_strains_percent": [0.8, -1.7], "area_angstrom2": 96.1, "formula": "Be48Ni90Te54V28", "electron_barrier_eV": 2.35, "hole_barrier_eV": 0.06, "interface_energy_J_per_m2": 1.41, "rough_electron_barriers_at_the_semiconductors_upper_and_lower_faces_from_the_field_in_its_middle_eV": [2.72, 1.98], "k_mesh": [4, 2, 1], "largest_force_eV_per_angstrom": 0.055, "relaxation_settled": true, "thickest_mixed_layer_angstrom": 1.7, "contact_atoms": 118, "contact_atoms_over_3.6_angstrom_from_the_semiconductors": 68, "structure_from_the_learned_potential": {"lattice_angstrom": [[-8.005, 0.0, 0.0], [-4.002, -12.007, 0.0], [1.969, 4.097, 38.679]], "species": ["Ni", "Ni", "Ni", "Ni", "Ni", "Ni", "Ni", "Ni", "Ni", "Ni", "Ni", "Ni", "Ni", "Ni", "V", "V", "V", "V", "V", "V", "V", "Ni", "Ni", "Ni", "Ni", "Ni", "Ni", "Ni", "Be", "Ni", "Ni", "Ni", "Ni", "Ni", "Ni", "Be", "Te", "Te", "Te", "Te", "Te", "Te", "Ni", "Be", "Be", "Be", "Be", "Te", "Te", "Te", "Te", "Te", "Te", "Be", "Be", "Be", "Be", "Be", "Be", "Te", "Te", "Te", "Te", "Te", "Te", "Be", "Be", "Be", "Be", "Be", "Be", "Te", "Te", "Te", "Te", "Te", "Te", "Be", "Be", "Be", "Be", "Be", "Be", "Te", "Te", "Te", "Te", "Te", "Te", "Be", "Be", "Be", "Be", "Be", "Be", "Te", "Te", "Te", "Te", "Te", "Te", "Be", "Be", "Be", "Be", "Be", "Be", "Te", "Te", "Te", "Te", "Te", "Te", "Be", "Be", "Be", "Be", "Be", "Be", "Te", "Te", "Te", "Te", "Te", "Te", "Be", "Be", "Be", "Te", "Te", "Te", "Te", "Te", "Te", "Be", "Be", "Ni", "Ni", "Ni", "Ni", "Ni", "Ni", "Ni", "Ni", "Ni", "Ni", "Ni", "Ni", "Ni", "Be", "V", "V", "V", "V", "V", "V", "V", "Ni", "Ni", "Ni", "Ni", "Ni", "Ni", "Ni", "Ni", "Ni", "Ni", "Ni", "Ni", "Ni", "Ni", "Ni", "Ni", "Ni", "Ni", "Ni", "Ni", "Ni", "V", "V", "V", "V", "V", "V", "V", "Ni", "Ni", "Ni", "Ni", "Ni", "Ni", "Ni", "Ni", "Ni", "Ni", "Ni", "Ni", "Ni", "Ni", "Ni", "Ni", "Ni", "Ni", "Ni", "Ni", "Ni", "V", "V", "V", "V", "V", "V", "V", "Ni", "Ni", "Ni", "Ni", "Ni", "Ni", "Ni"], "cartesian_positions_angstrom": [[-8.009, -10.1, -15.631], [-7.991, -6.694, -15.609], [-4.002, -4.978, -15.61], [-8.01, -3.261, -15.617], [-4.021, -1.54, -15.616], [-4.007, -11.824, -15.616], [-4.01, -8.398, -15.6], [-9.598, -8.392, -14.843], [-5.611, -3.27, -14.848], [-9.649, -11.825, -14.839], [-1.616, -1.523, -14.836], [-9.62, -4.967, -14.839], [-5.624, -6.699, -14.788], [-5.619, -10.127, -14.788], [-7.232, -11.809, -14.142], [-11.196, -10.069, -14.1], [-7.218, -1.594, -14.106], [-3.204, -3.245, -14.088], [-3.2, -6.685, -14.077], [-7.201, -4.976, -14.056], [-7.191, -8.418, -14.051], [-8.81, -6.699, -13.282], [-8.846, -10.203, -13.268], [-4.898, -1.477, -13.271], [-8.868, -3.257, -13.26], [-4.836, -4.941, -13.254], [-4.866, -8.416, -13.206], [-4.681, -11.83, -13.214], [-10.351, -11.835, -12.566], [-2.512, -1.328, -12.468], [-10.466, -8.384, -12.467], [-6.491, -3.262, -12.431], [-2.481, -4.963, -12.454], [-6.47, -6.69, -12.266], [-6.511, -10.46, -12.15], [-8.226, -11.88, -11.869], [-8.068, -8.625, -11.449], [-4.057, -3.034, -11.428], [-4.052, -10.079, -11.399], [-8.184, -1.614, -11.405], [-8.169, -5.086, -11.357], [-4.071, -6.598, -11.377], [-5.718, -1.142, -10.873], [-2.275, -0.11, -10.72], [-6.153, -9.98, -9.872], [-6.051, -6.076, -9.814], [-1.907, -5.832, -9.375], [-9.906, -11.863, -8.703], [-10.011, -7.997, -8.497], [-6.008, -4.038, -8.539], [-6.027, -8.042, -8.432], [-2.035, -3.756, -8.419], [-6.008, -11.938, -8.405], [-7.838, -0.019, -7.206], [-4.102, -0.01, -7.123], [-7.994, -4.024, -7.088], [-4.042, -4.021, -7.063], [-3.953, -7.978, -7.039], [-8.075, -7.994, -7.022], [-8.005, -6.0, -5.638], [-7.975, -1.987, -5.692], [-4.011, -6.001, -5.636], [-4.024, -1.994, -5.66], [-8.017, -10.022, -5.655], [-3.979, -10.029, -5.694], [-6.004, -10.006, -4.245], [-6.004, -6.004, -4.245], [-10.006, -10.006, -4.245], [-2.001, -6.004, -4.245], [-2.001, -2.001, -4.245], [-6.004, -2.001, -4.245], [-6.004, -8.005, -2.83], [-6.004, -4.002, -2.83], [-10.006, -8.005, -2.83], [-2.001, -4.002, -2.83], [-2.001, 0.0, -2.83], [-6.004, 0.0, -2.83], [-4.002, -12.007, -1.415], [-4.002, -8.005, -1.415], [-8.005, -12.007, -1.415], [-8.005, -8.005, -1.415], [-8.005, -4.002, -1.415], [-4.002, -4.002, -1.415], [-4.002, -10.006, 0.0], [-4.002, -6.004, 0.0], [-8.005, -10.006, 0.0], [-8.005, -6.004, 0.0], [-8.005, -2.001, 0.0], [-4.002, -2.001, 0.0], [-6.004, -2.001, 1.415], [-10.006, -10.006, 1.415], [-2.001, -2.001, 1.415], [-6.004, -10.006, 1.415], [-6.004, -6.004, 1.415], [-2.001, -6.004, 1.415], [-6.004, 0.0, 2.83], [-10.006, -8.005, 2.83], [-2.001, 0.0, 2.83], [-6.004, -8.005, 2.83], [-6.004, -4.002, 2.83], [-2.001, -4.002, 2.83], [-4.002, -4.002, 4.245], [-8.005, -12.007, 4.245], [-8.005, -4.002, 4.245], [-4.002, -12.007, 4.245], [-4.002, -8.005, 4.245], [-8.005, -8.005, 4.245], [-4.012, -2.002, 5.634], [-8.002, -10.008, 5.63], [-7.99, -1.99, 5.656], [-3.997, -10.017, 5.656], [-4.01, -6.004, 5.661], [-8.005, -6.002, 5.651], [-2.029, -2.006, 7.068], [-10.003, -6.006, 7.103], [-6.014, -9.975, 7.088], [-9.987, -10.014, 7.088], [-6.019, -6.004, 7.132], [-5.97, -2.025, 7.118], [-1.875, -3.96, 8.496], [-9.874, -8.051, 8.5], [-6.21, -12.001, 8.541], [-6.138, -3.98, 8.559], [-6.136, -8.036, 8.549], [-5.791, -0.006, 8.6], [-3.994, -7.703, 9.328], [-3.993, -4.295, 9.344], [0.002, 0.003, 8.518], [-3.891, -6.005, 11.049], [-0.983, -0.796, 12.538], [-4.925, -2.557, 12.552], [-8.894, -7.929, 12.516], [-4.934, -9.337, 12.541], [-8.908, -4.338, 12.53], [-5.039, -6.016, 13.058], [-8.921, -11.159, 13.164], [-2.619, -6.085, 13.391], [-6.62, -11.092, 13.545], [-10.571, -9.546, 13.574], [-6.615, -0.883, 13.609], [-2.44, -2.598, 13.647], [-6.589, -7.71, 13.61], [-6.626, -4.213, 13.637], [-4.234, -0.847, 14.352], [-4.242, -11.145, 14.4], [-4.255, -4.323, 14.366], [-8.247, -6.04, 14.366], [-8.263, -9.49, 14.421], [-4.263, -7.707, 14.407], [-8.219, -2.582, 14.504], [-9.91, -7.729, 15.16], [-1.914, -4.399, 15.179], [-5.903, -9.437, 15.201], [-1.914, -0.796, 15.205], [-5.824, -2.586, 15.232], [-9.926, -11.179, 15.268], [-5.921, -6.01, 15.236], [-3.491, -6.02, 15.931], [-7.509, -0.905, 15.954], [-3.47, -2.59, 15.957], [-7.496, -11.168, 15.962], [-7.514, -4.283, 15.955], [-11.492, -9.441, 15.984], [-7.503, -7.733, 15.989], [-9.133, -2.594, 16.686], [-9.105, -6.028, 16.743], [-5.098, -11.156, 16.756], [-9.114, -9.438, 16.764], [-5.094, -0.881, 16.759], [-5.1, -4.301, 16.753], [-5.112, -7.733, 16.765], [-6.728, -9.453, 17.547], [-10.733, -11.173, 17.557], [-2.723, -0.872, 17.546], [-6.737, -2.592, 17.537], [-2.724, -4.312, 17.535], [-6.732, -6.01, 17.554], [-10.729, -7.724, 17.537], [-4.336, -9.443, 18.34], [-8.34, -11.163, 18.334], [-8.349, -0.89, 18.322], [-4.336, -2.596, 18.323], [-8.349, -4.292, 18.322], [-4.334, -6.019, 18.325], [-8.341, -7.737, 18.342], [-5.954, -7.732, 19.12], [-9.957, -9.45, 19.12], [-5.949, -11.169, 19.117], [-5.952, -0.882, 19.114], [-1.951, -2.592, 19.103], [-5.951, -4.3, 19.111], [-9.952, -6.015, 19.115], [-7.574, -9.452, 19.907], [-11.579, -11.171, 19.907], [-3.573, -0.879, 19.907], [-7.577, -2.589, 19.903], [-3.571, -4.303, 19.905], [-7.576, -6.009, 19.902], [-3.57, -7.726, 19.902], [-5.193, -9.448, 20.698], [-9.196, -11.173, 20.695], [-1.192, -0.88, 20.695], [-5.19, -2.592, 20.696], [-9.2, -4.298, 20.696], [-5.191, -6.014, 20.69], [-9.195, -7.73, 20.696], [-10.809, -9.448, 21.474], [-6.808, -11.176, 21.474], [-6.809, -0.882, 21.474], [-2.809, -2.59, 21.483], [-6.804, -4.295, 21.47], [-2.805, -6.016, 21.484], [-6.811, -7.73, 21.469], [-4.413, -7.727, 22.258], [-8.421, -9.454, 22.258], [-4.417, -11.162, 22.265], [-4.416, -0.888, 22.278], [-8.417, -2.59, 22.27], [-4.406, -4.31, 22.277], [-8.418, -6.01, 22.258]]}, "structure_relaxed_in_r2scan": {"lattice_angstrom": [[-8.005, 0.0, 0.0], [-4.002, -12.007, 0.0], [1.974, 4.098, 38.681]], "species": ["Ni", "Ni", "Ni", "Ni", "Ni", "Ni", "Ni", "Ni", "Ni", "Ni", "Ni", "Ni", "Ni", "Ni", "V", "V", "V", "V", "V", "V", "V", "Ni", "Ni", "Ni", "Ni", "Ni", "Ni", "Ni", "Be", "Ni", "Ni", "Ni", "Ni", "Ni", "Ni", "Be", "Te", "Te", "Te", "Te", "Te", "Te", "Ni", "Be", "Be", "Be", "Be", "Te", "Te", "Te", "Te", "Te", "Te", "Be", "Be", "Be", "Be", "Be", "Be", "Te", "Te", "Te", "Te", "Te", "Te", "Be", "Be", "Be", "Be", "Be", "Be", "Te", "Te", "Te", "Te", "Te", "Te", "Be", "Be", "Be", "Be", "Be", "Be", "Te", "Te", "Te", "Te", "Te", "Te", "Be", "Be", "Be", "Be", "Be", "Be", "Te", "Te", "Te", "Te", "Te", "Te", "Be", "Be", "Be", "Be", "Be", "Be", "Te", "Te", "Te", "Te", "Te", "Te", "Be", "Be", "Be", "Be", "Be", "Be", "Te", "Te", "Te", "Te", "Te", "Te", "Be", "Be", "Be", "Te", "Te", "Te", "Te", "Te", "Te", "Be", "Be", "Ni", "Ni", "Ni", "Ni", "Ni", "Ni", "Ni", "Ni", "Ni", "Ni", "Ni", "Ni", "Ni", "Be", "V", "V", "V", "V", "V", "V", "V", "Ni", "Ni", "Ni", "Ni", "Ni", "Ni", "Ni", "Ni", "Ni", "Ni", "Ni", "Ni", "Ni", "Ni", "Ni", "Ni", "Ni", "Ni", "Ni", "Ni", "Ni", "V", "V", "V", "V", "V", "V", "V", "Ni", "Ni", "Ni", "Ni", "Ni", "Ni", "Ni", "Ni", "Ni", "Ni", "Ni", "Ni", "Ni", "Ni", "Ni", "Ni", "Ni", "Ni", "Ni", "Ni", "Ni", "V", "V", "V", "V", "V", "V", "V", "Ni", "Ni", "Ni", "Ni", "Ni", "Ni", "Ni"], "cartesian_positions_angstrom": [[-8.015, -10.107, -15.639], [-8.0, -6.7, -15.623], [-4.005, -4.98, -15.624], [-8.012, -3.268, -15.624], [-4.02, -1.545, -15.628], [-4.004, -11.828, -15.62], [-4.008, -8.404, -15.604], [-9.603, -8.403, -14.831], [-5.613, -3.272, -14.841], [-9.643, -11.832, -14.836], [-1.612, -1.521, -14.827], [-9.624, -4.975, -14.831], [-5.626, -6.698, -14.788], [-5.618, -10.143, -14.777], [-7.238, -11.821, -14.154], [-11.212, -10.076, -14.108], [-7.228, -1.598, -14.119], [-3.21, -3.261, -14.101], [-3.214, -6.689, -14.084], [-7.219, -4.971, -14.072], [-7.204, -8.414, -14.081], [-8.825, -6.695, -13.279], [-8.853, -10.21, -13.266], [-4.887, -1.482, -13.276], [-8.872, -3.26, -13.268], [-4.838, -4.944, -13.251], [-4.871, -8.423, -13.215], [-4.687, -11.838, -13.2], [-10.337, -11.855, -12.584], [-2.528, -1.329, -12.473], [-10.463, -8.396, -12.472], [-6.484, -3.254, -12.448], [-2.474, -4.964, -12.435], [-6.486, -6.711, -12.322], [-6.525, -10.477, -12.16], [-8.231, -11.882, -11.848], [-8.055, -8.651, -11.464], [-4.072, -3.015, -11.412], [-4.05, -10.08, -11.401], [-8.177, -1.63, -11.411], [-8.138, -5.115, -11.325], [-4.109, -6.599, -11.389], [-5.73, -1.123, -10.865], [-2.265, -0.092, -10.732], [-6.173, -9.974, -9.854], [-6.072, -6.062, -9.755], [-1.866, -5.831, -9.374], [-9.89, -11.853, -8.717], [-10.018, -7.988, -8.501], [-6.012, -4.028, -8.507], [-6.034, -8.039, -8.426], [-2.031, -3.764, -8.415], [-5.988, -11.957, -8.424], [-7.829, -0.014, -7.194], [-4.077, -0.004, -7.115], [-7.994, -4.023, -7.064], [-4.038, -4.016, -7.049], [-3.954, -7.976, -7.03], [-8.082, -7.993, -7.016], [-8.007, -6.0, -5.636], [-7.975, -1.982, -5.698], [-4.01, -6.0, -5.636], [-4.021, -1.989, -5.668], [-8.022, -10.019, -5.665], [-3.971, -10.028, -5.702], [-6.004, -10.006, -4.245], [-6.004, -6.004, -4.245], [-10.006, -10.006, -4.245], [-2.001, -6.004, -4.245], [-2.001, -2.001, -4.245], [-6.004, -2.001, -4.245], [-6.004, -8.005, -2.83], [-6.004, -4.002, -2.83], [-10.006, -8.005, -2.83], [-2.001, -4.002, -2.83], [-2.001, 0.0, -2.83], [-6.004, 0.0, -2.83], [-4.002, -12.007, -1.415], [-4.002, -8.005, -1.415], [-8.005, -12.007, -1.415], [-8.005, -8.005, -1.415], [-8.005, -4.002, -1.415], [-4.002, -4.002, -1.415], [-4.002, -10.006, 0.0], [-4.002, -6.004, 0.0], [-8.005, -10.006, 0.0], [-8.005, -6.004, 0.0], [-8.005, -2.001, 0.0], [-4.002, -2.001, 0.0], [-6.004, -2.001, 1.415], [-10.006, -10.006, 1.415], [-2.001, -2.001, 1.415], [-6.004, -10.006, 1.415], [-6.004, -6.004, 1.415], [-2.001, -6.004, 1.415], [-6.004, 0.0, 2.83], [-10.006, -8.005, 2.83], [-2.001, 0.0, 2.83], [-6.004, -8.005, 2.83], [-6.004, -4.002, 2.83], [-2.001, -4.002, 2.83], [-4.002, -4.002, 4.245], [-8.005, -12.007, 4.245], [-8.005, -4.002, 4.245], [-4.002, -12.007, 4.245], [-4.002, -8.005, 4.245], [-8.005, -8.005, 4.245], [-4.005, -2.003, 5.638], [-7.998, -10.007, 5.636], [-7.994, -1.987, 5.661], [-3.998, -10.014, 5.661], [-4.003, -6.004, 5.67], [-7.999, -6.002, 5.664], [-2.026, -1.993, 7.066], [-9.992, -6.001, 7.11], [-6.013, -9.983, 7.083], [-9.98, -10.014, 7.077], [-6.01, -6.002, 7.129], [-5.965, -2.018, 7.102], [-1.864, -3.944, 8.508], [-9.861, -8.053, 8.51], [-6.211, -11.996, 8.563], [-6.134, -3.97, 8.551], [-6.136, -8.035, 8.549], [-5.794, -0.002, 8.599], [-3.983, -7.713, 9.297], [-3.986, -4.28, 9.316], [0.002, -0.016, 8.477], [-3.929, -6.004, 11.033], [-0.987, -0.787, 12.528], [-4.92, -2.566, 12.561], [-8.906, -7.913, 12.516], [-4.916, -9.334, 12.555], [-8.929, -4.361, 12.515], [-5.066, -6.016, 13.029], [-8.91, -11.16, 13.145], [-2.634, -6.107, 13.36], [-6.628, -11.083, 13.538], [-10.563, -9.54, 13.597], [-6.606, -0.866, 13.617], [-2.411, -2.6, 13.68], [-6.589, -7.721, 13.61], [-6.63, -4.236, 13.632], [-4.232, -0.851, 14.338], [-4.251, -11.137, 14.356], [-4.257, -4.318, 14.36], [-8.253, -6.055, 14.326], [-8.265, -9.483, 14.397], [-4.272, -7.711, 14.4], [-8.2, -2.579, 14.506], [-9.917, -7.729, 15.175], [-1.906, -4.409, 15.186], [-5.91, -9.429, 15.217], [-1.91, -0.785, 15.205], [-5.835, -2.592, 15.235], [-9.931, -11.192, 15.259], [-5.919, -6.004, 15.217], [-3.5, -6.017, 15.917], [-7.513, -0.9, 15.947], [-3.477, -2.592, 15.944], [-7.5, -11.172, 15.943], [-7.522, -4.294, 15.941], [-11.495, -9.443, 15.965], [-7.507, -7.733, 15.966], [-9.132, -2.595, 16.679], [-9.102, -6.03, 16.738], [-5.098, -11.157, 16.749], [-9.115, -9.445, 16.756], [-5.093, -0.883, 16.754], [-5.104, -4.305, 16.753], [-5.11, -7.73, 16.766], [-6.734, -9.452, 17.535], [-10.74, -11.178, 17.549], [-2.725, -0.873, 17.53], [-6.738, -2.595, 17.525], [-2.726, -4.313, 17.522], [-6.74, -6.01, 17.549], [-10.732, -7.728, 17.525], [-4.341, -9.445, 18.341], [-8.343, -11.164, 18.339], [-8.354, -0.89, 18.327], [-4.34, -2.597, 18.335], [-8.354, -4.295, 18.322], [-4.337, -6.019, 18.325], [-8.343, -7.736, 18.343], [-5.956, -7.731, 19.114], [-9.96, -9.451, 19.11], [-5.949, -11.169, 19.109], [-5.955, -0.885, 19.106], [-1.954, -2.593, 19.096], [-5.954, -4.301, 19.105], [-9.953, -6.018, 19.109], [-7.57, -9.454, 19.902], [-11.579, -11.173, 19.908], [-3.569, -0.879, 19.9], [-7.576, -2.593, 19.906], [-3.569, -4.305, 19.903], [-7.576, -6.013, 19.905], [-3.567, -7.73, 19.897], [-5.187, -9.45, 20.697], [-9.194, -11.174, 20.693], [-1.189, -0.881, 20.696], [-5.189, -2.596, 20.697], [-9.197, -4.3, 20.696], [-5.186, -6.017, 20.689], [-9.192, -7.735, 20.697], [-10.801, -9.449, 21.463], [-6.803, -11.177, 21.465], [-6.802, -0.885, 21.46], [-2.803, -2.592, 21.469], [-6.796, -4.301, 21.464], [-2.798, -6.022, 21.477], [-6.805, -7.732, 21.458], [-4.406, -7.729, 22.262], [-8.418, -9.457, 22.264], [-4.412, -11.164, 22.273], [-4.413, -0.887, 22.281], [-8.414, -2.594, 22.274], [-4.4, -4.311, 22.28], [-8.417, -6.013, 22.265]]}}, {"contact_face": "(001)", "contact_strains_percent": [2.6, 2.6], "area_angstrom2": 64.1, "formula": "Be33Ni70Te36V20", "electron_barrier_eV": 2.3, "hole_barrier_eV": 0.11, "interface_energy_J_per_m2": 1.5, "rough_electron_barriers_at_the_semiconductors_upper_and_lower_faces_from_the_field_in_its_middle_eV": [2.05, 2.55], "k_mesh": [4, 4, 1], "largest_force_eV_per_angstrom": 0.059, "relaxation_settled": true, "thickest_mixed_layer_angstrom": 0.0, "contact_atoms": 90, "contact_atoms_over_3.6_angstrom_from_the_semiconductors": 63, "structure_from_the_learned_potential": {"lattice_angstrom": [[8.005, 0.0, 0.0], [0.0, 8.005, 0.0], [3.981, 1.29, 40.787]], "species": ["V", "V", "Ni", "Ni", "V", "Ni", "Ni", "V", "Ni", "V", "Ni", "Ni", "Ni", "Ni", "Ni", "Ni", "Ni", "Ni", "Ni", "Ni", "Be", "Be", "Be", "Te", "Te", "Te", "Te", "Be", "Be", "Te", "Te", "Te", "Te", "Be", "Be", "Be", "Be", "Te", "Te", "Te", "Te", "Be", "Be", "Be", "Be", "Te", "Te", "Te", "Te", "Be", "Be", "Be", "Be", "Te", "Te", "Te", "Te", "Be", "Be", "Be", "Be", "Te", "Te", "Te", "Te", "Be", "Be", "Be", "Be", "Te", "Te", "Te", "Te", "Be", "Be", "Be", "Be", "Te", "Te", "Te", "Te", "Be", "Be", "Be", "Te", "Te", "Te", "Te", "Be", "Ni", "Ni", "Ni", "Ni", "Ni", "Ni", "Ni", "Ni", "Ni", "Ni", "V", "Ni", "Ni", "V", "V", "Ni", "V", "V", "Ni", "Ni", "Ni", "Ni", "Ni", "Ni", "Ni", "Ni", "Ni", "Ni", "Ni", "Ni", "V", "V", "V", "V", "V", "Ni", "Ni", "Ni", "Ni", "Ni", "Ni", "Ni", "Ni", "Ni", "Ni", "Ni", "Ni", "Ni", "Ni", "Ni", "V", "V", "V", "V", "V", "Ni", "Ni", "Ni", "Ni", "Ni", "Ni", "Ni", "Ni", "Ni", "Ni", "Ni", "Ni", "Ni", "Ni", "Ni"], "cartesian_positions_angstrom": [[7.301, 1.935, -15.301], [0.863, 6.775, -15.295], [1.716, 1.163, -15.263], [6.493, 7.556, -15.26], [5.699, 5.165, -15.267], [4.837, 2.798, -15.242], [0.072, 4.353, -15.239], [4.104, 0.334, -15.251], [3.312, 5.956, -15.235], [2.512, 3.611, -15.241], [5.724, 1.122, -13.627], [1.717, 5.16, -13.606], [0.063, 0.335, -13.6], [6.505, 3.534, -13.615], [2.493, 7.544, -13.586], [0.873, 2.745, -13.597], [4.931, 6.77, -13.587], [7.314, 5.981, -13.588], [3.314, 1.97, -13.52], [4.102, 4.42, -13.368], [0.098, 4.282, -12.403], [2.405, 3.582, -12.29], [4.13, 0.338, -12.259], [1.572, 1.208, -11.739], [5.148, 2.64, -11.712], [4.013, 6.122, -11.24], [7.916, 6.156, -11.07], [1.973, 6.04, -9.647], [5.961, 6.052, -9.559], [2.04, 3.9, -8.616], [5.974, 0.156, -8.494], [6.008, 3.96, -8.471], [2.018, 0.058, -8.419], [0.046, 4.006, -7.141], [3.992, 4.007, -7.116], [7.973, 7.999, -7.09], [4.029, 8.0, -7.052], [4.0, 5.992, -5.641], [3.999, 2.015, -5.636], [0.004, 5.993, -5.659], [0.005, 2.011, -5.656], [6.004, 2.001, -4.245], [6.004, 6.004, -4.245], [2.001, 2.001, -4.245], [2.001, 6.004, -4.245], [6.004, 4.002, -2.83], [6.004, 8.005, -2.83], [2.001, 4.002, -2.83], [2.001, 8.005, -2.83], [0.0, 0.0, -1.415], [0.0, 4.002, -1.415], [4.002, 0.0, -1.415], [4.002, 4.002, -1.415], [0.0, 2.001, 0.0], [0.0, 6.004, 0.0], [4.002, 2.001, 0.0], [4.002, 6.004, 0.0], [2.001, 6.004, 1.415], [2.001, 2.001, 1.415], [6.004, 6.004, 1.415], [6.004, 2.001, 1.415], [2.001, 8.005, 2.83], [2.001, 4.002, 2.83], [6.004, 8.005, 2.83], [6.004, 4.002, 2.83], [4.002, 4.002, 4.245], [4.002, 0.0, 4.245], [8.005, 4.002, 4.245], [8.005, 0.0, 4.245], [4.01, 6.001, 5.653], [4.018, 2.005, 5.649], [-0.021, 6.002, 5.66], [-0.003, 2.0, 5.661], [2.002, 5.952, 7.049], [2.018, 2.079, 7.06], [6.0, 2.054, 7.105], [5.985, 5.915, 7.122], [1.902, 4.026, 8.486], [2.026, 0.015, 8.436], [5.989, 7.998, 8.507], [6.075, 3.967, 8.58], [3.958, 3.987, 9.673], [0.022, 7.938, 9.797], [3.984, 0.024, 9.917], [0.488, 5.98, 11.184], [3.654, 2.079, 11.224], [4.181, 5.926, 11.355], [7.933, 1.695, 11.639], [6.47, 4.974, 12.071], [1.773, 2.387, 13.241], [2.461, 4.917, 13.366], [0.83, -0.047, 13.319], [7.238, 3.294, 13.396], [4.863, 4.026, 13.384], [6.426, 0.828, 13.457], [3.289, 7.272, 13.464], [5.648, 6.462, 13.473], [8.014, 5.65, 13.539], [4.143, 1.617, 13.54], [0.918, 4.032, 15.065], [3.22, 3.268, 15.044], [0.145, 1.648, 15.027], [2.456, 0.833, 15.079], [4.043, 5.648, 15.095], [6.45, 4.825, 15.096], [7.26, 7.279, 15.119], [5.685, 2.478, 15.115], [1.666, 6.481, 15.092], [4.884, 0.055, 15.141], [0.071, 5.644, 16.821], [4.854, 4.05, 16.837], [1.671, 2.451, 16.839], [6.494, 0.866, 16.837], [3.265, 7.255, 16.849], [5.67, 6.444, 16.845], [2.463, 4.852, 16.84], [7.293, 3.243, 16.826], [4.059, 1.666, 16.83], [0.873, 0.058, 16.844], [0.072, 1.654, 18.578], [4.87, 0.057, 18.563], [1.662, 6.45, 18.572], [6.475, 4.848, 18.563], [3.267, 3.248, 18.577], [7.274, 7.254, 18.569], [4.067, 5.653, 18.577], [0.869, 4.053, 18.575], [5.675, 2.456, 18.567], [2.473, 0.854, 18.58], [0.867, 0.049, 20.31], [5.671, 6.453, 20.303], [2.469, 4.852, 20.312], [7.27, 3.253, 20.31], [4.074, 1.652, 20.314], [6.471, 0.852, 20.307], [3.272, 7.255, 20.31], [0.065, 5.652, 20.31], [4.872, 4.051, 20.309], [1.671, 2.453, 20.316], [0.865, 4.052, 22.049], [5.678, 2.456, 22.05], [2.465, 0.85, 22.044], [7.268, 7.255, 22.042], [4.073, 5.65, 22.045], [0.068, 1.654, 22.046], [4.876, 0.047, 22.046], [1.669, 6.453, 22.042], [6.469, 4.856, 22.047], [3.272, 3.256, 22.053], [1.658, 2.457, 23.791], [6.48, 0.845, 23.786], [3.267, 7.245, 23.779], [0.061, 5.661, 23.78], [4.877, 4.058, 23.798], [7.271, 3.255, 23.789], [4.076, 1.647, 23.777], [0.867, 0.051, 23.78], [5.671, 6.45, 23.795], [2.456, 4.851, 23.794]]}, "structure_relaxed_in_r2scan": {"lattice_angstrom": [[8.005, 0.0, 0.0], [0.0, 8.005, 0.0], [3.983, 1.288, 40.76]], "species": ["V", "V", "Ni", "Ni", "V", "Ni", "Ni", "V", "Ni", "V", "Ni", "Ni", "Ni", "Ni", "Ni", "Ni", "Ni", "Ni", "Ni", "Ni", "Be", "Be", "Be", "Te", "Te", "Te", "Te", "Be", "Be", "Te", "Te", "Te", "Te", "Be", "Be", "Be", "Be", "Te", "Te", "Te", "Te", "Be", "Be", "Be", "Be", "Te", "Te", "Te", "Te", "Be", "Be", "Be", "Be", "Te", "Te", "Te", "Te", "Be", "Be", "Be", "Be", "Te", "Te", "Te", "Te", "Be", "Be", "Be", "Be", "Te", "Te", "Te", "Te", "Be", "Be", "Be", "Be", "Te", "Te", "Te", "Te", "Be", "Be", "Be", "Te", "Te", "Te", "Te", "Be", "Ni", "Ni", "Ni", "Ni", "Ni", "Ni", "Ni", "Ni", "Ni", "Ni", "V", "Ni", "Ni", "V", "V", "Ni", "V", "V", "Ni", "Ni", "Ni", "Ni", "Ni", "Ni", "Ni", "Ni", "Ni", "Ni", "Ni", "Ni", "V", "V", "V", "V", "V", "Ni", "Ni", "Ni", "Ni", "Ni", "Ni", "Ni", "Ni", "Ni", "Ni", "Ni", "Ni", "Ni", "Ni", "Ni", "V", "V", "V", "V", "V", "Ni", "Ni", "Ni", "Ni", "Ni", "Ni", "Ni", "Ni", "Ni", "Ni", "Ni", "Ni", "Ni", "Ni", "Ni"], "cartesian_positions_angstrom": [[7.296, 1.935, -15.311], [0.865, 6.777, -15.283], [1.727, 1.155, -15.226], [6.49, 7.557, -15.236], [5.708, 5.164, -15.261], [4.829, 2.804, -15.208], [0.082, 4.354, -15.209], [4.109, 0.338, -15.251], [3.306, 5.956, -15.191], [2.502, 3.614, -15.238], [5.718, 1.127, -13.612], [1.711, 5.163, -13.559], [0.065, 0.341, -13.576], [6.501, 3.52, -13.597], [2.478, 7.564, -13.548], [0.88, 2.737, -13.582], [4.939, 6.758, -13.566], [7.308, 5.98, -13.561], [3.324, 1.977, -13.477], [4.129, 4.404, -13.346], [0.074, 4.255, -12.376], [2.408, 3.587, -12.247], [4.147, 0.338, -12.25], [1.554, 1.221, -11.713], [5.196, 2.638, -11.678], [4.0, 6.111, -11.246], [7.91, 6.142, -11.054], [1.956, 6.037, -9.626], [5.943, 6.043, -9.571], [2.043, 3.895, -8.622], [5.965, 0.143, -8.502], [6.003, 3.968, -8.471], [2.017, 0.048, -8.416], [0.053, 3.997, -7.138], [3.983, 3.998, -7.109], [7.968, 8.004, -7.089], [4.029, 8.007, -7.047], [3.999, 5.991, -5.659], [3.998, 2.012, -5.647], [0.003, 5.991, -5.677], [0.003, 2.008, -5.67], [6.004, 2.001, -4.245], [6.004, 6.004, -4.245], [2.001, 2.001, -4.245], [2.001, 6.004, -4.245], [6.004, 4.002, -2.83], [6.004, 8.005, -2.83], [2.001, 4.002, -2.83], [2.001, 8.005, -2.83], [0.0, 0.0, -1.415], [0.0, 4.002, -1.415], [4.002, 0.0, -1.415], [4.002, 4.002, -1.415], [0.0, 2.001, 0.0], [0.0, 6.004, 0.0], [4.002, 2.001, 0.0], [4.002, 6.004, 0.0], [2.001, 6.004, 1.415], [2.001, 2.001, 1.415], [6.004, 6.004, 1.415], [6.004, 2.001, 1.415], [2.001, 8.005, 2.83], [2.001, 4.002, 2.83], [6.004, 8.005, 2.83], [6.004, 4.002, 2.83], [4.002, 4.002, 4.245], [4.002, 0.0, 4.245], [8.005, 4.002, 4.245], [8.005, 0.0, 4.245], [4.006, 6.003, 5.665], [4.008, 2.005, 5.659], [-0.025, 6.003, 5.676], [-0.008, 2.003, 5.673], [1.998, 5.959, 7.049], [2.01, 2.072, 7.061], [5.988, 2.05, 7.096], [5.979, 5.916, 7.125], [1.904, 4.033, 8.503], [2.026, 0.017, 8.446], [5.987, 8.003, 8.517], [6.055, 3.958, 8.583], [3.951, 4.008, 9.696], [0.027, 7.927, 9.797], [3.985, 0.022, 9.914], [0.458, 5.932, 11.136], [3.682, 2.075, 11.238], [4.157, 5.929, 11.37], [7.968, 1.684, 11.639], [6.465, 4.96, 12.052], [1.773, 2.384, 13.232], [2.462, 4.924, 13.381], [0.824, -0.047, 13.325], [7.245, 3.278, 13.388], [4.873, 4.014, 13.389], [6.423, 0.832, 13.434], [3.302, 7.278, 13.475], [5.666, 6.463, 13.456], [8.029, 5.642, 13.508], [4.134, 1.625, 13.542], [0.918, 4.045, 15.077], [3.219, 3.271, 15.053], [0.132, 1.645, 15.02], [2.467, 0.831, 15.082], [4.051, 5.65, 15.089], [6.461, 4.817, 15.093], [7.263, 7.264, 15.105], [5.684, 2.473, 15.124], [1.664, 6.481, 15.086], [4.898, 0.055, 15.131], [0.073, 5.644, 16.828], [4.861, 4.047, 16.834], [1.671, 2.45, 16.84], [6.5, 0.862, 16.836], [3.27, 7.257, 16.845], [5.675, 6.444, 16.845], [2.462, 4.855, 16.838], [7.294, 3.241, 16.826], [4.064, 1.662, 16.835], [0.875, 0.056, 16.844], [0.078, 1.652, 18.574], [4.876, 0.053, 18.557], [1.668, 6.455, 18.567], [6.475, 4.843, 18.559], [3.269, 3.252, 18.57], [7.275, 7.252, 18.561], [4.071, 5.652, 18.567], [0.87, 4.052, 18.565], [5.676, 2.453, 18.558], [2.474, 0.851, 18.567], [0.87, 0.049, 20.309], [5.674, 6.452, 20.303], [2.47, 4.853, 20.311], [7.274, 3.252, 20.309], [4.076, 1.651, 20.309], [6.474, 0.852, 20.304], [3.273, 7.254, 20.309], [0.067, 5.652, 20.306], [4.873, 4.049, 20.308], [1.673, 2.452, 20.315], [0.865, 4.053, 22.038], [5.68, 2.453, 22.038], [2.473, 0.85, 22.035], [7.272, 7.251, 22.031], [4.074, 5.648, 22.032], [0.068, 1.652, 22.046], [4.878, 0.044, 22.042], [1.669, 6.453, 22.043], [6.47, 4.854, 22.046], [3.274, 3.254, 22.052], [1.657, 2.46, 23.79], [6.482, 0.842, 23.787], [3.272, 7.242, 23.776], [0.06, 5.662, 23.782], [4.884, 4.055, 23.8], [7.273, 3.256, 23.79], [4.083, 1.644, 23.775], [0.867, 0.047, 23.78], [5.674, 6.451, 23.795], [2.458, 4.852, 23.792]]}}], "notes_on_the_results": {"notes": ["in cells 1 and 2 the two interfaces together are rich in the semiconductor's anions, as the search could choose among a face's endings and add atoms; a real contact with fewer to draw on could have another barrier", "at hole barriers under 0.00 eV the Fermi level is inside r²SCAN's own valence band, whose holes may hold the barrier up", "in 1 of its 2 cells the two crystals have mixed, so the interface isn't abrupt: the barrier there is that of the mixed layer found, and not of the contact's own crystal and face, and the interface energy includes the heat of that reaction, as far as this thin cell and short search let it go", "the search could add or remove atoms at the chemical potentials given, as if from a reservoir, and the interface energy includes what that gained; had the two crystals been their only source, with pure elements left over, the same cells would give 1.79 J/m², or less if those elements reacted in turn"]}, "run_times": ["structure search with the learned potential PET-MAD, 2 runs (159 to 220 atoms): 829 to 1,474 s each on 16 vCPUs (AMD EPYC).", "r²SCAN relaxation in our DFT code (220 atoms): 167 s on 60 vCPUs (Intel Xeon).", "r²SCAN single point in our DFT code (220 atoms): 1,691 s on 60 vCPUs (Intel Xeon).", "r²SCAN relaxation in our DFT code (159 atoms): 198 s on 16 vCPUs (AMD EPYC).", "r²SCAN single point in our DFT code (159 atoms): 357 s on 16 vCPUs (AMD EPYC)."]}